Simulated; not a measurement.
{"series": "Exchange of hydroxide, oxide or water for Cl⁻, and a proton, to give W(VI) with 2 × chloride, at a net charge of q", "what_changes": "the net charge q, by protons", "about": "These values are gathered from the members' own records, and the series may have further members that aren't given here. A pair of members is compared in the methods that have both. The methods disagree on it if two put it in opposite orders, each by more than any stated margin, and it's otherwise too close to tell if one is within that margin. Signs are counted likewise. A percentage is null where the mean size is within the margin. Agreement between methods doesn't show that they're right.", "quantities": [{"quantity": "log₁₀ K of exchange, with 12 outer waters", "methods_and_checks": ["Single points in def2-TZVPD and SMD water, with any CCSD(T) in a local approximation (DLPNO) and near its basis limit, on B3LYP-D4's structures and vibrations of the lowest forms that a learned potential proposed, at 25 °C. Any CCSD(T) has ωB97M-V's outer waters. All methods share their arrangements, which scatter by about 6 kJ/mol a solute, so small differences between members may be chance. We found too few measured constants of this sort to check it. As a rough guide, this is the check of our binding constants. Against 553 binding constants that were measured, or follow from measured constants, ωB97M-V's values with 12 outer waters were 2.5 powers of ten off on average (50% of their mean size), with a mean error of +1.8.", "The local approximation can err more for a metal's oxo ions than for other species. On seven such reactions it was within 0.04 eV of canonical CCSD(T) for four, and off by 1.0, 2.2 and 2.3 powers of ten for the rest, the last being for HMnO₄'s pKa with no outer waters, which it puts at −2.0 against the canonical −4.3 (about 50% off)."], "members": [{"member": "q = 0", "note": "[WO₂Cl(OH)(H₂O)₂] + Cl⁻ + H⁺ ⇌ [WO₂Cl₂(H₂O)₂] + H₂O.", "ωB97M-V": -7.4, "PBE0-D3(BJ)": -8.2, "r²SCAN-D4": -9.9, "CCSD(T)": -4.9}, {"member": "q = −1", "note": "[WO₂Cl(OH)₂(H₂O)]⁻ + Cl⁻ + H⁺ ⇌ [WO₂Cl₂(OH)(H₂O)]⁻ + H₂O.", "ωB97M-V": -3.8, "PBE0-D3(BJ)": -4.3, "r²SCAN-D4": -6.7}]}, {"quantity": "log₁₀ K of exchange, with no outer waters", "methods_and_checks": ["Single points in def2-TZVPD and SMD water, with any CCSD(T) in a local approximation (DLPNO) and near its basis limit, on B3LYP-D4's structures and vibrations of the lowest forms that a learned potential proposed, at 25 °C. Each species' form was chosen by ωB97M-V, allowing for outer waters, and so needn't be its lowest without them, or in another method. We found too few measured constants of this sort to check it. As a rough guide, this is the check of our binding constants. Against 553 binding constants that were measured, or follow from measured constants, ωB97M-V's values with no outer waters were 9.3 powers of ten off on average (185% of their mean size), with a mean error of +9.3.", "The local approximation can err more for a metal's oxo ions than for other species. On seven such reactions it was within 0.04 eV of canonical CCSD(T) for four, and off by 1.0, 2.2 and 2.3 powers of ten for the rest, the last being for HMnO₄'s pKa with no outer waters, which it puts at −2.0 against the canonical −4.3 (about 50% off)."], "members": [{"member": "q = 0", "note": "[WO₂Cl(OH)(H₂O)₂] + Cl⁻ + H⁺ ⇌ [WO₂Cl₂(H₂O)₂] + H₂O.", "ωB97M-V": 0.7, "PBE0-D3(BJ)": 4.1, "r²SCAN-D4": 2.4, "LC-ωPBE-D3(BJ)": 3.9, "CCSD(T)": 4.9}, {"member": "q = −1", "note": "[WO₂Cl(OH)₂(H₂O)]⁻ + Cl⁻ + H⁺ ⇌ [WO₂Cl₂(OH)(H₂O)]⁻ + H₂O.", "ωB97M-V": 3.0, "PBE0-D3(BJ)": 6.2, "r²SCAN-D4": 4.7, "LC-ωPBE-D3(BJ)": 6.2}, {"member": "q = −2", "note": "[WO₂Cl(OH)₃]²⁻ + Cl⁻ + H⁺ ⇌ [WO₂Cl₂(OH)₂]²⁻ + H₂O.", "ωB97M-V": 9.1, "PBE0-D3(BJ)": 12.4, "r²SCAN-D4": 10.9, "LC-ωPBE-D3(BJ)": 12.3, "CCSD(T)": 12.8}]}, {"quantity": "the product's shortest bond from the centre to that ligand, in Å", "methods_and_checks": ["B3LYP-D4 in C-PCM water, with no outer waters. Each species' form was chosen by ωB97M-V, allowing for outer waters, and so needn't be its lowest without them, or in another method."], "members": [{"member": "q = 0", "note": "In [WO₂Cl₂(H₂O)₂].", "B3LYP-D4": 2.371}, {"member": "q = −1", "note": "In [WO₂Cl₂(OH)(H₂O)]⁻.", "B3LYP-D4": 2.417}, {"member": "q = −2", "note": "In [WO₂Cl₂(OH)₂]²⁻.", "B3LYP-D4": 2.718}]}]}